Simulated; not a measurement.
{"formula": "MgS", "space_group": "P6_3mc", "property": "electric field gradients and quadrupole couplings", "method": {"name": "r²SCAN", "program": "dft", "known_error": "In our tests on 74 crystals, 83 quadrupole couplings of various elements lay typically 10% from the measured ones, and within 25% four times in five, though small ones can be far off."}, "notes": ["The gradients are for atoms at rest. Vzz is the tensor's principal value of largest size. A coupling is the size of eQVzz/h, for the isotope's tabulated quadrupole moment Q (Stone, IAEA, INDC(NDS)-0833, 2021). A site's number counts its element's sites in the structure's order.", "The remaining notes are on the crystal's structure and ground state.", "The gap in r²SCAN is typically 20 to 30% too narrow, by our tests."], "structure": {"cell": {"a": 4.011, "c": 19.543}, "sites": [["Mg", "2a", 0, 0, 0], ["Mg", "2b", "1/3", "2/3", 0.166], ["Mg", "2b", "1/3", "2/3", 0.833], ["S", "2a", 0, 0, 0.1253], ["S", "2b", "1/3", "2/3", 0.2916], ["S", "2b", "1/3", "2/3", 0.9586]], "relaxed_in": "r²SCAN", "starting_structure": "a calculated one from the Alexandria database"}, "values": {"sites": {"Mg1": {"Vzz_1e21_V_per_m2": -0.02, "asymmetry": 0.0, "Vzz_axis": "along c (towards a neighbouring S)", "isotope": "25Mg", "quadrupole_coupling_size_MHz": 0.097, "highest_NQR_line_MHz": 0.029}, "Mg2": {"Vzz_1e21_V_per_m2": 0.092, "asymmetry": 0.0, "Vzz_axis": "along c (towards a neighbouring S)", "isotope": "25Mg", "quadrupole_coupling_size_MHz": 0.441, "highest_NQR_line_MHz": 0.132}, "Mg3": {"Vzz_1e21_V_per_m2": 0.064, "asymmetry": 0.0, "Vzz_axis": "along c (towards a neighbouring S)", "isotope": "25Mg", "quadrupole_coupling_size_MHz": 0.31, "highest_NQR_line_MHz": 0.093}, "S1": {"Vzz_1e21_V_per_m2": -0.104, "asymmetry": 0.0, "isotope": "33S", "quadrupole_coupling_size_MHz": 0.174, "highest_NQR_line_MHz": 0.087}, "S2": {"Vzz_1e21_V_per_m2": -0.104, "asymmetry": 0.0, "isotope": "33S", "quadrupole_coupling_size_MHz": 0.175, "highest_NQR_line_MHz": 0.087}, "S3": {"Vzz_1e21_V_per_m2": 0.08, "asymmetry": 0.0, "isotope": "33S", "quadrupole_coupling_size_MHz": 0.135, "highest_NQR_line_MHz": 0.067}}}, "ground_state": {"method": "r²SCAN", "program": "dft", "energy_above_hull_meV_per_atom": 29, "magnetic_order": "none"}, "notes_on_the_results": {"notes": ["The remaining notes are on the crystal's structure and ground state.", "The crystal lies 29 meV per atom above another structure of this formula, a measured one (COD 9008672) in space group Fm-3m."]}, "run_times": {"this_property": ["r²SCAN single point with electric field gradients (12 atoms, 162 k-points): 10 s on 4 vCPUs (AMD EPYC)."]}}